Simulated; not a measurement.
{"formula": "Bi2Te3", "space_group": "R-3m", "property": "barrier to an atom's migration", "of": {"atom": "Te", "mechanism": "interstitial", "path": "the easiest"}, "method": {"name": "r²SCAN+rVV10 in a supercell, on paths from nudged elastic bands in the learned potential PET-MAD", "program": "The DFT code, with UPET 0.3.1 and ASE 3.30 for the paths", "known_error": "For insulators' own interstitials we have compared only four barriers with measurements, and plain r²SCAN was 0.2 to 0.4 eV too low for F in three fluorites, and 0.06 for Ag in AgBr."}, "notes": ["The barrier is the least energy, above the lowest form of one isolated interstitial, at which the hops that were found join into an endless path. The energy to make the interstitial, its binding to other defects, and zero-point motion are left out.", "The supercell has 80 atoms and repeats every 14.6 Å, with the crystal's lattice held. The supercell is neutral, but its interstitial may pass charge to the crystal's bands, and a real one may be charged.", "The potential's own values, the hops' lengths and the size corrections come from structures that the learned potential PET-MAD relaxed and DFT didn't. The potential was trained on r²SCAN.", "Each energy has its own size correction, for the strain between the defect and its periodic copies, which the potential finds in a cell of 320 atoms.", "An element's sites are numbered in the order in which the structure lists them.", "Fixed settings of the search for hops, unless a run says otherwise: BFGS relaxes the defect's forms to 0.015 eV/Å or for 150 steps, whichever comes first. A band starts with 5 to 9 images between its ends, and has springs of 1 eV/Å² and the improved tangent. FIRE moves it to 0.3 eV/Å or for 25 steps, and then, with its top image climbing and looser limits for the others, to 0.04 eV/Å or for 80 steps. A band that passes a resting place is split there. A top image that hasn't settled is then moved on its own, by BFGS. A hop is given up if its ends relax to other places, if over 0.12 eV/Å is left on its top image, or if an atom jumps over 2.2 Å between images. In a larger cell BFGS relaxes each form and saddle to 0.01 eV/Å or for 110 steps, with a saddle kept from moving along its band. Any band still running 120 minutes into the search is stopped, and so is any relaxation at 180 minutes.", "Fixed settings of DFT's correction of a hop: it takes up to 10 quasi-Newton steps, which start from the potential's force constants and move no atom over 0.2 Å. They end once the next is predicted to change the energy by under 0.02 eV, or 0.06 after the last that is allowed, and that change is added. A saddle whose first forces reach 0.15 eV/Å (rms) is also tested by a step off it, if any step is left.", "The values leave out spin–orbit coupling.", "The remaining notes are on the crystal's structure and ground state.", "The ground state's two gaps alone don't show whether spin–orbit coupling has inverted the bands.", "Without spin–orbit coupling, the gap in r²SCAN+rVV10 of a compound of Pb, Bi or Po can be far wider than the real one, as it is in PbTe and Bi₂Te₃.", "With spin–orbit coupling a gap in r²SCAN+rVV10 is usually too narrow, unless the bands are inverted, so it needn't be nearer the real one than the gap without."], "caution": "Some of these results are doubtful; see the notes after them.", "structure": {"cell": {"a": 4.393, "c": 31.47}, "sites": [["Bi", "6c", 0, 0, 0.3982], ["Te", "3a", 0, 0, 0], ["Te", "6c", 0, 0, 0.2141]], "relaxed_in": "r²SCAN+rVV10", "starting_structure": "a measured one from the Crystallography Open Database"}, "values": {"barrier_eV": 0.78, "path_crosses_the_crystal": "in the ab plane", "hops_calculated_in_DFT": [{"between": "form D and form C", "length_Å": 1.11, "saddle_above_the_lowest_form_eV": 0.78}], "energy_above_the_lowest_form_eV": {"form A": 0.0, "form D": 0.67, "form C": 0.78}, "size_correction_in_the_barrier_eV": -0.04, "by_the_learned_potential_alone": {"barrier_eV": 0.58, "energies_along_the_limiting_hop_without_size_correction_eV": [0.61, 0.62, 0.62, 0.61, 0.6, 0.59, 0.58], "limiting_hop_bows_by_Å": 0.2}}, "ground_state": {"method": "r²SCAN+rVV10", "program": "dft", "energy_above_hull_meV_per_atom": 0, "magnetic_order": "none"}, "notes_on_the_results": {"notes": ["As the potential relaxes it, without DFT, the interstitial can rest in several forms. Form A is a pair of Te atoms 2.71 Å apart, in place of one on a site of Te2. Form B, which is 0.45 eV higher, is at (0.33, 0.67, 0.17), with 2 Bi at 3.50 Å and 6 Te at 3.08 Å. Form C, which is 0.54 eV higher, is at (0.54, 0.08, 0.17), with 2 Bi at 3.63 to 4.02 Å and 3 Te at 2.70 to 2.98 Å. Form D, which is 0.56 eV higher, is at (0.33, 0.17, 0.17), with 2 Te at 2.77 Å.", "The limiting hop runs uphill nearly all the way, so the barrier is the interstitial's own energy at its upper end, from which it has next to no barrier against falling back.", "Where the potential has the limiting hop's saddle, the moving Te has 3 Bi at 3.79 to 4.38 Å, 2 Te at 2.68 to 2.91 Å and 3 more Te at 3.23 to 3.74 Å (of the other atoms the nearest is Te, at 4.20 Å). If its nearest Bi at the saddle had stayed where they are in the perfect crystal, they would be 3.62 to 4.20 Å away.", "The interstitial and the saddle were both started with a spin, and ended with none.", "On the potential's interstitial and saddle, r²SCAN+rVV10 found forces of 0.10 eV/Å (rms). Relaxing them in r²SCAN+rVV10 moved atoms by up to 0.19 Å. That took 1 step for the interstitial and 1 step for the saddle.", "No barrier is given for all three directions, since the search in the learned potential found no path in all three directions among the hops of up to 6.3 Å that it screened. Longer hops, and paths by way of any but the lowest few resting places, weren't tried.", "For such a defect a potential can be much farther from DFT than for a simple ion in a salt. To the potential this lattice is squeezed, with a mean pressure of 0.8 GPa, which can shift its own values.", "In the supercell the potential has 0.62 eV for the saddle that limits its own easiest path, and on the same structures, with no atom moved, a second potential, PET-OMat, has 0.58 eV.", "The search follows a limited number of forms and hops, and can miss a lower path. Of 4 candidate hops, all were followed to a saddle, and 1 of those proved to be several hops in a row.", "The remaining notes are on the crystal's structure and ground state.", "Learned potentials relaxed some other structures of this formula and put them higher, and DFT didn't calculate them, so one may still be lower."]}, "run_times": {"this_property": ["The learned potential PET-MAD, relaxations and nudged elastic bands for an interstitial's hops (81 atoms, at least 4 paths, minima and saddles relaxed again with 321 atoms): 4.1 min on 16 vCPUs (Intel Xeon).", "The learned potential PET-MAD, finite-difference Hessian to precondition DFT's steps, 4 runs (81 atoms): 50 to 57 s each on 4 vCPUs (AMD EPYC), summing to 3.7 min.", "r²SCAN+rVV10 single point, 9 runs (81 atoms, 4 k-points, spin-polarised): 7.8 to 18 min each on 16 vCPUs, summing to 89 min.", "Together these used 25 vCPU-hours."]}}